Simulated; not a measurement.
{"formula": "SrZn2AlGe", "space_group": "Imm2", "property": "relaxed structure and formation energy", "method": {"name": "r²SCAN", "program": "dft", "known_error": "On alloys and other crystals with few anions or none in our tests, it missed measured formation enthalpies by 0.05 eV per atom and volumes by 1.5% on average. Its competing phases and elements may have used one too. Put on one zero, their energies agreed within 0.13 meV per atom in nine of ten, but about one magnetic run in fifty ended in another state."}, "notes": ["A learned potential took the relaxation's first steps, and DFT finished it. No distortion of lower symmetry was looked for, except any that an order of spins or orbitals brings, so the crystal may be unstable against one.", "The hull is built from a list of measured and predicted phases of these elements, in the same method. Most of those were relaxed by a learned potential and then loosely by DFT, which in a few left the potential's cell as it was.", "The states at the Fermi level are averaged over about 0.1 eV.", "A label such as Zn1 counts that element's sites, in the structure's order.", "Our list of phases has no other structure of this formula, so none was compared."], "values": {"formation_energy_eV_per_atom": -0.411, "energy_above_hull_meV_per_atom": 11, "cohesive_energy_eV_per_atom": 2.85, "band_gap_eV": 0.0, "states_at_fermi_level_per_eV_per_atom": 0.22, "unenhanced_sommerfeld_coefficient_mJ_per_K2_per_mol_of_atoms": 0.53, "density_g_per_cm3": 5.26, "volume_Å3_per_atom": 20.07, "magnetic_order": "none", "dimensions_of_bonding": 3, "is_polar": true, "nearest_neighbours_Å": {"Zn–Ge": 2.55, "Zn–Zn": 2.55, "Zn–Al": 2.59, "Sr–Ge": 3.24}, "neighbours": {"Sr": "4 Ge at 3.24 Å, 8 Zn (4 at 3.28 and 4 at 3.50 Å) and 4 Al (2 at 3.48 and 2 at 3.53 Å)", "Zn1": "2 Zn at 2.55 Å, 1 Ge at 2.55 Å, 2 Al at 2.59 Å and 4 Sr at 3.28 Å", "Zn2": "2 Zn at 2.55 Å, 2 Ge at 2.66 Å, 4 Al at 3.00 Å and 4 Sr at 3.50 Å [distorted cuboctahedron]", "Al": "6 Zn (2 at 2.59 and 4 at 3.00 Å), 2 Ge at 2.62 Å and 4 Sr (2 at 3.48 and 2 at 3.53 Å) [distorted cuboctahedron]", "Ge": "3 Zn (1 at 2.55 and 2 at 2.66 Å), 2 Al at 2.62 Å and 4 Sr at 3.24 Å"}, "lowest_mixture_of_other_formulas": [{"formula": "SrAl2Ge2", "space_group": "P-3m1", "share_of_atoms": 0.296, "formation_energy_eV_per_atom": -0.489, "structure_is_from": "the Materials Project"}, {"formula": "Sr4Zn51", "space_group": "R-3", "share_of_atoms": 0.256, "formation_energy_eV_per_atom": -0.219, "structure_is_from": "the Materials Project"}, {"formula": "SrZnGe", "space_group": "P6_3/mmc", "share_of_atoms": 0.244, "formation_energy_eV_per_atom": -0.63, "structure_is_by_analogy": true}, {"formula": "SrZn2Al2", "space_group": "I4/mmm", "share_of_atoms": 0.203, "formation_energy_eV_per_atom": -0.329, "structure_is_by_analogy": true}], "energy_above_that_mixture_meV_per_atom": 11}, "structure": {"cell": {"a": 4.198, "b": 4.29, "c": 11.145}, "sites": [["Sr", "2a", 0, 0, 0], ["Zn", "2a", 0, 0, 0.3808], ["Zn", "2b", 0, 0.5, 0.7517], ["Al", "2b", 0, 0.5, 0.2513], ["Ge", "2a", 0, 0, 0.61]], "relaxed_in": "r²SCAN", "before_relaxation": {"source": "a calculated one from the Alexandria database", "space_group": "Imm2", "cell": {"a": 4.259, "b": 4.325, "c": 11.193}, "sites": [["Sr", "2a", 0, 0, 0], ["Zn", "2a", 0, 0, 0.3811], ["Zn", "2b", 0, 0.5, 0.7517], ["Al", "2b", 0, 0.5, 0.2508], ["Ge", "2a", 0, 0, 0.6095]]}}, "notes_on_the_results": {"notes": ["The formation energy is relative to fcc Sr (ferromagnetic in r²SCAN, unlike the real metal; the moments lower it by about 8 meV per atom), hcp Zn, fcc Al and diamond Ge.", "No lower state came from starting with parallel spins."]}, "run_times": {"relaxation_and_ground_state": ["The learned potential PET-MAD, first guess at the structure, which DFT may not use (5 atoms): 10 s on 4 vCPUs (Intel Xeon).", "r²SCAN single point, 5 runs (5 atoms): from 11 s (120 k-points, spin-polarised) to 26 s (864 k-points) on 4 vCPUs (AMD EPYC), summing to 82 s.", "r²SCAN relaxation (5 atoms, 432 k-points, 7 steps): 37 s on 4 vCPUs (AMD EPYC).", "r²SCAN relaxation (5 atoms, 864 k-points, 4 steps): 10 s on 16 vCPUs (AMD EPYC).", "r²SCAN single point with band energies (5 atoms, 480 k-points, bands at 331 k-points): 33 s on 4 vCPUs (AMD EPYC).", "Together these used 13 vCPU-minutes."]}}